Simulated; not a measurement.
{"formula": "Al2TeSe2", "space_group": "I4_1md", "property": "band gap under pressure", "method": {"name": "r²SCAN+rVV10, from cells of slightly less and more volume with the shape and atoms relaxed, at 0 K", "program": "dft", "known_error": "In our tests of r²SCAN on nine mostly stiff crystals without moments, the gap's dE/d ln V was on average 1.0 eV from the measured one and its dE/dP 7 meV per GPa, though a soft crystal's error per GPa can be many times that."}, "notes": ["The slopes leave out spin–orbit coupling, which can change them.", "The remaining notes are on the crystal's structure and ground state.", "The gap in r²SCAN+rVV10 is typically 20 to 30% too narrow, by our tests.", "With spin–orbit coupling a gap in r²SCAN+rVV10 is usually too narrow, so it needn't be nearer the real one than the gap without."], "caution": "Some of these results are doubtful; see the notes after them.", "values": {"gap_slope_with_pressure_meV_per_GPa": -9.9, "gap_slope_with_log_volume_eV": 0.28, "least_direct_gap_slope_with_log_volume_eV": null, "hydrostatic_bulk_modulus_GPa": 28.1}, "structure": {"cell": {"a": 7.27, "c": 10.669}, "sites": [["Al", "8b", 0, 0.2213, 0], ["Te", "4a", 0, 0, 0.6017], ["Se", "8b", 0, 0.25, 0.2249]], "relaxed_in": "r²SCAN+rVV10", "starting_structure": "a calculated one, made by putting other elements into a structure from the Materials Project or the Crystallography Open Database and relaxing it with the learned potential PET-OMat"}, "ground_state": {"method": "r²SCAN+rVV10", "program": "dft", "energy_above_hull_meV_per_atom": 0, "band_gap_eV": 2.89, "band_gap_with_spin_orbit_eV": 2.77, "magnetic_order": "none"}, "notes_on_the_results": {"notes": ["With 2% less and more volume (steps of 0.02 in ln V), and the shape and atoms relaxed, the pressure changes by +0.58 and −0.54 GPa, which is a bulk modulus of 28.1 GPa. Each 1% of volume changes a by 0.29% and c by 0.42%.", "The r²SCAN+rVV10 gap changes by −7 meV when squeezed and by +4 meV when stretched, so dE/d ln V is 0.28 eV and dE/dP is −9.9 meV per GPa.", "The least direct gap changes by −39 meV when squeezed and by −2 meV when stretched. Those make no single slope. The squeezed side alone gives a dE/d ln V of 1.96 eV and the stretched side −0.11, and neither counts as a result.", "A slope of under 1 eV in the volume is within the method's error, so even its sign is unsure."]}, "run_times": {"this_property": ["r²SCAN+rVV10 relaxation in a fixed cell, 7 runs (10 atoms, 5×5×5 k-mesh): from 7 s (1 step) to 24 s (5 steps) on 16 vCPUs (AMD EPYC), summing to 1.8 min.", "r²SCAN+rVV10 single point with band energies, 3 runs (10 atoms, 75 k-points): from 21 s (bands at 33 k-points) to 22 s (bands at 34 k-points) on 4 vCPUs (AMD EPYC), summing to 65 s.", "Together these used 34 vCPU-minutes."]}}